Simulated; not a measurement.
{"formula": "Cu2B2SeS3", "space_group": "C2", "property": "point defect", "of": {"defect": "Mg on Cu's site"}, "method": {"name": "HSE06 supercell at one k-point, with the atoms held where r²SCAN left them after a search in PBEsol, and corrected for its size", "program": "VASP 6.6.1, with our DFT code for the band gap and the permittivities, and pydefect 0.10.1 for the correction", "known_error": "Twenty donors' levels were 0.13 eV from measured ones on average, but the eight deeper than 0.1 eV were 0.3 off and the worst 1.2."}, "notes": ["Charges from +1 to −1 were calculated, in a supercell of 64 atoms whose images lie 10.2 Å apart. There, at one mean-value k-point, away from Γ, VASP relaxed twelve defect structures with PBEsol, and then, with r²SCAN, the best at each charge that the defect held. A relaxation stops, often at its first step in the second functional, once it is predicted to gain under 4 meV more in the first or 8 meV in the second, and that gain is counted. One that runs out of steps may have up to 50 meV left. The size correction (after Kumagai and Oba) uses a static permittivity of 9.2 to 9.5 by axis.", "This Mg has its usual valence at a charge of +1, so at −1 the last electrons may be trapped on the host's atoms beside it, or lie in its own 3s shell. Only the nearest neighbours are listed, so longer bonds may be left out.", "The remaining notes are on the crystal's structure and ground state.", "r²SCAN puts Cu's and Ag's filled d levels too high, so such a compound's gap is typically 0.6 to 1.1 eV too narrow, and can close."], "caution": "Some of these results are doubtful; see the notes after them.", "structure": {"cell": {"a": 10.436, "b": 5.014, "c": 5.116, "beta": 118.37}, "sites": [["Cu", "4c", 0.1335, 0, 0.8728], ["B", "4c", 0.1283, 0.5226, 0.3879], ["Se", "2a", 0, 0.3104, 0], ["S", "2b", 0, 0.7168, 0.5], ["S", "4c", 0.2499, 0.7674, 0.3059]], "relaxed_in": "r²SCAN", "starting_structure": "a calculated one from the Open Quantum Materials Database"}, "values": {"host_band_gap_eV": 2.57, "stable_charges": [1, -1], "transition_levels": [{"charges": "+1/-1", "above_valence_band_eV": 2.18, "below_conduction_band_eV": 0.39}]}, "ground_state": {"method": "r²SCAN", "program": "our DFT code", "energy_above_hull_meV_per_atom": 21, "magnetic_order": "none"}, "notes_on_the_results": {"notes": ["VASP then ran HSE06 on three of the defect's structures and on the perfect cell, with the atoms held. Those are the states that were stable in r²SCAN or might become so, and the hybrid hasn't tested any other charge. The valence-band top is the perfect cell's highest level, moved by r²SCAN's step from its k-point to the true top, and the gap of 2.6 eV is HSE06's by our DFT code.", "As the Fermi level rises through the gap, the defect's charge goes from +1 to −1. (+1/−1) lies 2.18 eV above the valence-band top and 0.39 eV below the conduction-band bottom. It takes more than one electron at once (negative U), and there the charge 0 lies 0.32 eV higher by a hydrogen-like estimate.", "Counting from the valence-band top, the study from r²SCAN's energies, in the same gap, has (+1/−1) at 2.13 eV.", "At a charge of +1, it has 3 S at 2.38 Å and 1 Se at 2.50 Å, where Cu had 3 S at 2.25 to 2.28 Å and 1 Se at 2.38 Å. At a charge of −1, it has 3 S at 2.38 to 2.42 Å, 1 B at 2.41 Å, 1 Se at 2.60 Å and 1 Cu at 2.62 Å, where Cu had 3 S at 2.25 to 2.28 Å and 1 Se at 2.38 Å, and one B atom has moved 1.1 Å towards the defect's site.", "HSE06 often makes so wide a gap too narrow, by a few tenths of an eV or, in the widest, by over 2 eV, so levels may lie further from one edge or both than is given, and one just inside the true gap may be missed."]}, "run_times": {"this_property": ["Our DFT code, r²SCAN single point (8 atoms, 75 k-points): 9 s on 4 vCPUs (AMD EPYC).", "Our DFT code, HSE06 single point with band energies (8 atoms, 75 k-points, bands at 3 k-points): 45 s on 16 vCPUs (AMD EPYC).", "Our DFT code, r²SCAN single point with band energies (8 atoms, 180 k-points, bands at 4 k-points): 15 s on 4 vCPUs (AMD EPYC).", "Our DFT code, r²SCAN DFPT Γ-point phonons, permittivity and Born charges with their ground state (8 atoms, 128 k-points, further k-points of its own for the field's response): 28 s on 16 vCPUs (AMD EPYC).", "pydefect, finite-size charge corrections, 13 runs: 1 to 3 s each on 4 vCPUs, summing to 36 s.", "Its runs, timed or not, include those on the perfect crystal, and the semilocal search for the defect's structures."]}}